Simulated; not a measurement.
{"material": "amorphous SiO₂/largely crystalline HfO₂ with an oxide layer of 75% V and 25% La", "family": "dipole layers between amorphous silica and largely crystalline hafnia", "design": {"dopant": "La", "codopant": "V", "share": 75}, "added_cations_1e14_per_cm2": {"La": 1.81, "V": 5.44}, "method": "Learned potentials made this structure. NEP89 quenched the two films, and PET-MAD relaxed them, and then, with every mass set to 25 u, melted the middle of the stack at 5000 K, held it at 3200 K for 4.5 ps, cooled it to 1400 K in 9 ps and then to 100 K, and relaxed it. r²SCAN at 500 eV (PAW, Γ point, dipole correction) then relaxed it for up to 12 steps, towards 0.12 eV/Å. Atoms tagged 0 stayed where the potentials put them, and those tagged 2 moved as one body. The undoped stacks' and crystalline oxides' values were calculated beforehand in the DFT code, with the same PAW files. A threshold shift is the vacuum step of a blank, which is the same stack with a layer of HfO₂, less this stack's.", "check_against_measurements": "This method missed its check: for six elements, differences between mean shifts were 0.32 V off, where 0.25 was allowed and predicting no change gives 0.44. That supports a large change's direction, and not its size. The other quantities are unchecked. No measured shift was compared for V.", "limits": "There is no silicon channel, gate metal or fixed charge, and the layer was put at the interface by hand. The potentials have no explicit long-range electrostatics. PET-MAD's energies favour large dipoles more than r²SCAN's do, so it probably exaggerates differences between layers. The slab's free faces can set its gap. The melt's height is fixed by an assumed volume for each oxide, which the added thickness mostly repeats.", "note": "This is one small glass. Its step scatters from glass to glass by 0.6 to 1.2 V, depending on the layer, so only the mean of many is a prediction. A state's shares are as the DFT code divides it among the atoms, and another division would give other shares.", "zero_of_the_shifts": "The blank only adds HfO₂ to HfO₂, which should shift nothing, yet its vacuum step lies 0.26 ± 0.05 V from that of the stack with no layer, for an unknown cause. So the zero of these shifts is unsure by about that much, and those from the blank were mostly more negative than the measured ones.", "threshold_shift_of_all_cells_V": {"mean": -0.343, "standard_error": 0.073, "cells": 127, "mean_from_the_stack_with_no_layer": -0.077}, "r2SCAN": {"vacuum_step_hafnia_less_silica_eV": -1.259, "slab_gap_eV": 2.742, "highest_filled_state_shares": {"O": 0.93, "Si": 0.0, "Hf": 0.05, "V": 0.02, "La": 0.0}, "lowest_empty_state_shares": {"O": 0.26, "Si": 0.0, "Hf": 0.03, "V": 0.7, "La": 0.01}, "threshold_shift_V": 0.114, "largest_force_left_eV_per_angstrom": 0.083, "dopants": {"La": {"effective_coordination_number": 4.59, "oxygen_bond_angstrom": 2.402, "share_of_its_oxygens_on_Si": 0.3, "share_of_its_oxygens_on_Hf": 0.2}, "V": {"effective_coordination_number": 3.68, "oxygen_bond_angstrom": 1.705, "share_of_its_oxygens_on_Si": 0.25, "share_of_its_oxygens_on_Hf": 0.42}}, "Si_O_Si_bridges": 44, "oxygens_on_one_Si": 8, "O_O_bonds": 0}, "structure_from_the_learned_potentials": {"cell_angstrom": [10.5, 10.5, 30.0], "elements": "O O O O O O O O O Si O O Si Si O Si Si Si O O O O O O O Si O O O O O Si O O O O O O O O O O Si Si Si O Si O O O Si O O O Si Si O O Si Si Si O Si O Si Si O O Si O Si Si O Hf O O Hf Hf Hf O O Hf Hf O O O O Hf O O O O Hf Hf Hf Hf Hf O O O O Hf Hf O O O Hf O Hf O O O Hf Hf O O Hf O O Hf O Hf O O O Hf Hf O O O O O O Hf O O O O O O O O O O O O O V La O O O V O O O O V V V O O La O V O O O O O", "tags": "01101110110101000101001000100111001000011100110111111101000100000100111121112212122111121122111111222112222212221121222222121221111122122212111111111111111111111111111111", "positions_angstrom": [[2.528, 2.356, 7.851], [2.414, 7.388, 11.075], [9.605, 0.685, 10.335], [9.384, 2.866, 5.578], [2.91, 3.319, 12.058], [0.809, 4.738, 11.34], [9.312, 7.626, 14.766], [5.701, 1.542, 8.236], [4.772, 1.96, 10.721], [2.417, 8.355, 9.775], [9.777, 0.232, 5.848], [9.552, 6.424, 12.39], [1.121, 2.605, 8.625], [9.24, 2.864, 13.002], [4.651, 5.591, 5.308], [5.046, 5.304, 8.462], [5.757, 1.38, 6.623], [10.08, 9.728, 9.785], [10.267, 6.33, 7.664], [8.512, 1.504, 12.5], [6.161, 8.542, 7.966], [0.676, 4.146, 8.468], [8.372, 3.195, 14.347], [8.3, 8.687, 6.296], [2.06, 7.514, 8.449], [2.782, 2.344, 6.232], [4.495, 6.689, 12.758], [6.246, 7.569, 5.523], [6.214, 5.723, 7.431], [9.171, 8.616, 10.568], [1.182, 9.453, 9.866], [9.757, 5.202, 11.37], [2.756, 3.814, 5.544], [6.211, 10.37, 6.149], [7.361, 2.236, 10.132], [10.495, 1.789, 7.783], [9.468, 9.701, 8.302], [2.093, 6.323, 6.139], [4.251, 1.66, 6.01], [3.952, 8.964, 9.571], [1.263, 2.369, 10.231], [6.457, 8.034, 10.497], [6.706, 8.83, 6.469], [8.045, 3.649, 6.164], [3.06, 7.428, 12.578], [4.833, 6.005, 15.379], [3.29, 5.213, 6.127], [7.87, 8.386, 12.763], [1.393, 0.153, 12.369], [4.766, 6.592, 9.352], [4.254, 2.406, 12.199], [5.559, 4.016, 9.304], [7.214, 10.336, 11.108], [8.839, 3.998, 11.924], [1.117, 7.121, 7.178], [8.177, 1.119, 10.96], [1.428, 1.684, 5.583], [7.371, 4.934, 5.336], [9.78, 4.975, 8.43], [1.356, 3.232, 11.629], [6.162, 5.963, 5.825], [6.855, 2.518, 6.188], [9.676, 9.382, 6.731], [8.59, 4.231, 7.604], [10.389, 1.69, 6.152], [5.34, 8.107, 9.315], [3.717, 4.89, 7.657], [0.492, 8.458, 6.486], [7.681, 8.795, 11.192], [9.243, 5.461, 9.867], [5.831, 2.443, 9.582], [8.528, 7.023, 13.485], [3.53, 9.166, 24.692], [3.511, 4.266, 19.206], [1.576, 2.96, 18.792], [3.39, 2.829, 20.709], [1.781, 2.765, 24.262], [1.781, 8.014, 24.259], [10.323, 4.177, 19.298], [7.032, 6.725, 24.628], [3.169, 8.889, 17.509], [3.53, 5.35, 23.161], [5.281, 8.013, 24.26], [1.855, 0.182, 18.956], [0.147, 2.815, 20.87], [5.904, 8.338, 14.743], [7.049, 5.938, 20.996], [0.034, 0.1, 23.161], [0.436, 9.184, 17.201], [1.759, 5.433, 19.044], [0.028, 3.916, 24.685], [5.279, 9.48, 22.872], [1.751, 1.647, 20.524], [5.16, 1.664, 20.521], [5.214, 6.706, 20.424], [0.001, 9.62, 19.079], [2.203, 10.431, 16.656], [8.55, 8.833, 19.737], [0.032, 6.726, 24.628], [3.532, 1.476, 24.634], [1.781, 4.229, 22.87], [5.144, 2.15, 17.262], [3.748, 9.542, 19.253], [8.783, 9.484, 22.868], [1.783, 1.503, 22.68], [8.784, 6.755, 22.674], [8.781, 2.763, 24.254], [0.032, 9.167, 24.686], [8.877, 1.66, 20.589], [7.028, 3.914, 24.681], [5.277, 1.501, 22.674], [7.032, 1.474, 24.625], [8.844, 6.764, 20.334], [1.784, 6.673, 20.582], [5.281, 6.752, 22.676], [9.32, 0.802, 18.711], [5.279, 2.764, 24.255], [8.78, 4.232, 22.867], [8.786, 1.504, 22.672], [0.03, 5.349, 23.16], [1.783, 6.751, 22.676], [7.031, 0.098, 23.159], [0.05, 0.259, 20.953], [3.531, 3.917, 24.687], [0.347, 7.971, 20.124], [7.03, 5.349, 23.159], [3.531, 0.099, 23.165], [10.448, 5.542, 21.053], [1.508, 1.887, 16.046], [4.713, 5.781, 18.833], [3.566, 5.486, 21.066], [3.554, 0.297, 21.0], [1.784, 9.478, 22.868], [8.782, 8.016, 24.256], [7.019, 0.854, 20.944], [3.53, 6.724, 24.631], [0.031, 1.475, 24.631], [5.278, 4.23, 22.865], [3.322, 7.953, 20.398], [7.031, 9.165, 24.685], [8.524, 3.271, 19.593], [3.446, 3.448, 17.251], [9.432, 5.867, 18.746], [9.3, 0.911, 16.004], [5.31, 3.107, 19.1], [1.936, 9.698, 14.847], [7.162, 7.023, 18.607], [8.926, 1.86, 17.286], [7.76, 9.674, 15.059], [7.262, 6.076, 13.839], [3.501, 9.017, 12.704], [7.248, 1.977, 17.273], [1.632, 3.305, 16.898], [5.544, 3.13, 12.918], [10.06, 3.234, 17.363], [3.808, 1.185, 13.173], [5.622, 8.691, 19.767], [5.587, 6.762, 14.207], [2.623, 10.364, 13.319], [7.092, 8.641, 18.747], [1.322, 4.715, 16.075], [3.943, 0.853, 16.434], [1.04, 7.209, 15.655], [0.367, 2.718, 12.866], [6.585, 2.743, 14.322], [4.998, 0.615, 18.814], [2.015, 7.023, 13.728], [7.161, 9.434, 17.288], [5.8, 3.353, 15.646], [6.5, 1.116, 14.528]]}, "structure_after_r2SCAN": {"cell_angstrom": [10.5, 10.5, 30.0], "elements": "O O O O O O O O O Si O O Si Si O Si Si Si O O O O O O O Si O O O O O Si O O O O O O O O O O Si Si Si O Si O O O Si O O O Si Si O O Si Si Si O Si O Si Si O O Si O Si Si O Hf O O Hf Hf Hf O O Hf Hf O O O O Hf O O O O Hf Hf Hf Hf Hf O O O O Hf Hf O O O Hf O Hf O O O Hf Hf O O Hf O O Hf O Hf O O O Hf Hf O O O O O O Hf O O O O O O O O O O O O O V La O O O V O O O O V V V O O La O V O O O O O", "tags": "01101110110101000101001000100111001000011100110111111101000100000100111121112212122111121122111111222112222212221121222222121221111122122212111111111111111111111111111111", "positions_angstrom": [[2.528, 2.356, 7.851], [2.407, 7.392, 11.073], [9.608, 0.689, 10.338], [9.384, 2.866, 5.578], [2.902, 3.349, 12.053], [0.801, 4.771, 11.352], [9.28, 7.722, 14.76], [5.701, 1.542, 8.236], [4.788, 1.989, 10.732], [2.414, 8.359, 9.773], [9.777, 0.232, 5.848], [9.491, 6.402, 12.42], [1.121, 2.605, 8.625], [9.238, 2.883, 12.97], [4.651, 5.591, 5.308], [5.046, 5.304, 8.462], [5.757, 1.38, 6.623], [10.079, 9.731, 9.786], [10.267, 6.33, 7.664], [8.504, 1.508, 12.504], [6.161, 8.542, 7.966], [0.676, 4.146, 8.468], [8.39, 3.296, 14.299], [8.3, 8.687, 6.296], [2.06, 7.514, 8.449], [2.782, 2.344, 6.232], [4.432, 6.712, 12.825], [6.246, 7.569, 5.523], [6.214, 5.723, 7.431], [9.168, 8.623, 10.57], [1.179, 9.458, 9.874], [9.742, 5.216, 11.365], [2.756, 3.814, 5.544], [6.211, 10.37, 6.149], [7.369, 2.242, 10.122], [10.495, 1.789, 7.783], [9.468, 9.701, 8.302], [2.093, 6.323, 6.139], [4.251, 1.66, 6.01], [3.947, 8.969, 9.561], [1.257, 2.384, 10.234], [6.453, 8.037, 10.488], [6.706, 8.83, 6.469], [8.045, 3.649, 6.164], [3.018, 7.477, 12.589], [4.834, 6.167, 15.471], [3.29, 5.213, 6.127], [7.844, 8.409, 12.748], [1.391, 0.195, 12.451], [4.762, 6.594, 9.348], [4.263, 2.468, 12.195], [5.567, 4.02, 9.298], [7.209, 10.348, 11.093], [8.841, 3.967, 11.842], [1.117, 7.121, 7.178], [8.178, 1.126, 10.955], [1.428, 1.684, 5.583], [7.371, 4.934, 5.336], [9.78, 4.975, 8.43], [1.348, 3.26, 11.625], [6.162, 5.963, 5.825], [6.855, 2.518, 6.188], [9.676, 9.382, 6.731], [8.59, 4.231, 7.604], [10.389, 1.69, 6.152], [5.333, 8.11, 9.31], [3.717, 4.89, 7.657], [0.492, 8.458, 6.486], [7.672, 8.807, 11.178], [9.249, 5.496, 9.86], [5.838, 2.45, 9.578], [8.493, 7.068, 13.503], [3.618, 9.548, 24.75], [3.61, 4.622, 19.244], [1.61, 3.255, 18.83], [3.463, 3.179, 20.734], [1.869, 3.148, 24.32], [1.87, 8.397, 24.317], [10.367, 4.482, 19.346], [7.121, 7.108, 24.686], [3.373, 9.224, 17.598], [3.618, 5.733, 23.219], [5.37, 8.396, 24.318], [1.955, 0.487, 19.004], [0.238, 3.144, 20.921], [5.881, 8.46, 14.699], [7.143, 6.314, 21.052], [0.123, 0.483, 23.219], [0.58, 9.397, 17.285], [1.847, 5.753, 19.101], [0.117, 4.298, 24.743], [5.368, 9.863, 22.93], [1.835, 1.985, 20.575], [5.254, 2.03, 20.573], [5.295, 7.055, 20.486], [0.105, 9.927, 19.13], [2.345, 10.671, 16.714], [8.639, 9.118, 19.711], [0.12, 7.109, 24.686], [3.621, 1.858, 24.692], [1.87, 4.612, 22.928], [5.222, 2.457, 17.325], [3.854, 9.884, 19.356], [8.872, 9.867, 22.926], [1.872, 1.886, 22.738], [8.873, 7.138, 22.732], [8.869, 3.146, 24.312], [0.12, 9.55, 24.744], [8.959, 1.975, 20.64], [7.117, 4.297, 24.739], [5.366, 1.884, 22.732], [7.121, 1.857, 24.683], [8.955, 7.108, 20.397], [1.87, 6.995, 20.64], [5.369, 7.135, 22.734], [9.389, 1.084, 18.749], [5.368, 3.147, 24.313], [8.869, 4.615, 22.925], [8.875, 1.887, 22.73], [0.119, 5.732, 23.218], [1.872, 7.134, 22.734], [7.12, 0.48, 23.217], [0.143, 0.594, 21.003], [3.62, 4.3, 24.745], [0.433, 8.308, 20.224], [7.118, 5.732, 23.217], [3.62, 0.482, 23.223], [10.541, 5.87, 21.107], [1.572, 2.123, 16.133], [4.807, 6.132, 18.886], [3.657, 5.822, 21.119], [3.646, 0.666, 21.068], [1.872, 9.861, 22.926], [8.871, 8.399, 24.314], [7.102, 1.187, 21.014], [3.619, 7.107, 24.689], [0.12, 1.858, 24.689], [5.367, 4.613, 22.923], [3.411, 8.287, 20.471], [7.12, 9.548, 24.743], [8.582, 3.617, 19.721], [3.5, 3.732, 17.31], [9.513, 6.195, 18.807], [9.305, 1.077, 16.002], [5.404, 3.454, 19.146], [2.093, 9.844, 14.924], [7.221, 7.313, 18.57], [8.987, 2.067, 17.274], [7.706, 9.826, 15.0], [7.223, 6.138, 13.896], [3.494, 9.059, 12.676], [7.319, 2.261, 17.324], [1.699, 3.553, 16.971], [5.509, 3.255, 12.918], [10.08, 3.456, 17.411], [3.858, 1.226, 13.157], [5.734, 9.005, 19.805], [5.555, 6.856, 14.241], [2.674, 10.418, 13.336], [7.167, 8.919, 18.726], [1.335, 4.97, 16.17], [4.035, 1.164, 16.474], [0.993, 7.417, 15.691], [0.363, 2.738, 12.86], [6.585, 2.927, 14.311], [5.097, 0.957, 18.884], [1.942, 7.16, 13.734], [7.217, 9.699, 17.252], [5.856, 3.583, 15.639], [6.495, 1.306, 14.55]]}, "run_times": ["melt and quench of 2 cells with the learned potential PET-MAD, 64 runs (170 atoms): 3,049 to 9,246 s each on 4 vCPUs (AMD EPYC).", "r²SCAN relaxation, 128 runs (170 atoms): 120 to 1,245 s each on 16 vCPUs (AMD EPYC, Intel Xeon).", "HSE06 single point, 4 runs (170 atoms): 857 to 1,393 s each on 16 vCPUs (AMD EPYC, Intel Xeon)."]}